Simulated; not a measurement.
{"formula": "Ag2RuF8", "space_group": "C2/m", "property": "Bader charges", "method": {"name": "r²SCAN, with Bader's analysis of the density", "program": "our DFT code", "known_error": "In our tests on over 100 crystals, our DFT code's and VASP's mean charges of an element differed by 0.01 e in the median, and by about 0.3 e at most, in perchlorates, where our DFT code's match a calculation with all the electrons."}, "notes": ["Sites are numbered by element in the order of the structure's list, and are given only where an element's atoms differ by 0.05 e or more.", "A Bader charge is not an oxidation state: in a salt it's usually smaller, and in an alloy it also counts how the atoms share the space.", "Our own script averages the atoms' charges, and gives any maximum of the density on a bond between two like atoms of a non-metal or metalloid to those atoms.", "Electrons between the atoms, as in an electride, count as an atom's unless the density has a maximum there.", "The remaining notes are on the crystal's structure and ground state.", "Without a U, r²SCAN can turn an insulating oxide or halide with moments into a metal.", "r²SCAN can give a metal moments that are too large, or that the real one lacks, and can choose the wrong order."], "caution": "The crystal's structure or ground state is in some doubt; see the notes after the results.", "structure": {"cell": {"a": 9.942, "b": 7.578, "c": 4.384, "beta": 91.17}, "sites": [["Ag", "4i", 0.3758, 0, 0.2441], ["Ru", "2a", 0, 0, 0], ["F", "4i", 0.1488, 0, 0.271], ["F", "4i", 0.395, 0, 0.7448], ["F", "8j", 0.0859, 0.1765, 0.7785]], "relaxed_in": "r²SCAN", "starting_structure": "a calculated one from the Alexandria database"}, "values": {"mean_charges_e": {"Ag": 1.11, "Ru": 2.51, "F": -0.59}, "charges_of_unlike_sites_e": {"F1": -0.57, "F2": -0.65, "F3": -0.57}, "mean_basin_volumes_Å3": {"Ag": 17.6, "Ru": 9.4, "F": 14.7}}, "ground_state": {"method": "r²SCAN", "program": "our DFT code", "energy_above_hull_meV_per_atom": 42, "magnetic_order": "antiferromagnetic", "kind_of_order_is_decided_in_this_method": false}, "notes_on_the_results": {"notes": ["The remaining notes are on the crystal's structure and ground state.", "The magnetic order is undecided, since the lowest states are too close to rank with confidence.", "The ground state leaves out spin–orbit coupling, which is strong on Ru, and can change or remove the moments, and with them the order and any gap."]}, "run_times": {"this_property": ["Our DFT code, r²SCAN single point with Bader charges (22 atoms, 270 k-points, spin-polarised): 97 s on 16 vCPUs (AMD EPYC)."]}}